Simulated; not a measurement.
{"formula": "Mg15Si", "space_group": "P-6m2", "property": "surface energy and work function", "of": {"face": "(1 0 -1 0)", "terminations": ["4 Mg, with 4 Mg at 0.92 Å and 4 Mg at 2.74 Å beneath it as cut", "Mg3Si, with 4 Mg at 0.90 Å beneath it as cut"]}, "method": {"name": "r²SCAN on a slab", "program": "dft", "known_error": "In our r²SCAN tests, work functions were 0.2 eV too low on average and up to 0.7 (37 faces of 16 crystals), and five elements' mean surface energies within 21% of measurement; compounds' are untested."}, "notes": ["The surface stress is rough: in our test on one face of a metal, it went from 0.8 to 1.9 N/m with the mesh and the thickness.", "The cut breaks 31.2 Mg–Mg (3.09 to 3.18 Å) and 6.2 Mg–Si (3.05 to 3.14 Å) bonds per nm², for the two new faces together.", "The slab's two sides differ, so its energy and stress are their means, and any pair of numbers is in the order of the terminations.", "The slab is bare and stoichiometric. A learned potential (PET-OMat) chose its cut and starting positions, from which r²SCAN relaxed it, with its middle held. A reconstruction may have been missed, and no other thickness was tried."], "structure": {"cell": {"a": 6.283, "c": 10.193}, "sites": [["Mg", "1a", 0, 0, 0], ["Mg", "2h", "1/3", "2/3", 0.2478], ["Mg", "3j", 0.5016, 0.4984, 0], ["Mg", "3k", 0.4974, 0.5026, 0.5], ["Mg", "6n", 0.8354, 0.1646, 0.2578], ["Si", "1b", 0, 0, 0.5]], "relaxed_in": "r²SCAN", "starting_structure": "a calculated one from the Alexandria database", "slab": {"atoms": 32, "thickness_A": 10.9, "surface_cell": {"a": 6.28, "b": 10.19, "gamma": 90.0}}}, "values": {"mean_surface_energy_J_per_m2": 0.67, "work_function_eV": [3.63, 3.72], "mean_tensile_surface_stress_averaged_over_directions_N_per_m": 0.8, "outer_atoms_move_out_from_slab_middle_A": [{"Mg": -0.03}, {"Mg": -0.01, "Si": -0.42}]}, "ground_state": {"method": "r²SCAN", "program": "dft", "energy_above_hull_meV_per_atom": 68, "magnetic_order": "none"}, "notes_on_the_results": {"notes": ["Another cut of this face gives 0.68 J/m², as the mean of its two sides."]}, "run_times": {"this_property": ["The learned potential PET-OMat, first guess at the structure, which DFT may not use (16 atoms): 8 s on 4 vCPUs (Intel Xeon).", "The learned potential PET-OMat, screening and relaxations of candidate slabs, 3 runs (at most 112 atoms): from 38 s (1 face) to 2.6 min (12 faces) on 16 vCPUs (AMD EPYC), summing to 4.2 min.", "r²SCAN relaxation in a fixed cell, 3 runs (cell with vacuum, 4 steps): from 16 s (16 atoms, 36 k-points) to 68 s (32 atoms, 24 k-points) on 4 vCPUs (Intel Xeon), summing to 2.3 min.", "r²SCAN relaxation in a fixed cell (48 atoms, 36 k-points, cell with vacuum, 4 steps): 6 s on one H100 GPU.", "r²SCAN single point, 3 runs (16 atoms): from 10 s (81 k-points, cell with vacuum) to 3.1 min (648 k-points) on 4 vCPUs, summing to 3.5 min.", "r²SCAN single point, 4 runs: from 12 s (16 atoms, 567 k-points) to 3.4 min (48 atoms, 45 k-points, cell with vacuum) on 16 vCPUs, summing to 4.6 min.", "r²SCAN relaxation in a fixed cell, 2 runs (cell with vacuum): 28 s (32 atoms, 24 k-points, 3 steps) and 60 s (48 atoms, 36 k-points, 4 steps) on 16 vCPUs (AMD EPYC).", "r²SCAN single point, 2 runs (cell with vacuum): 34 s (32 atoms, 54 k-points) and 84 s (48 atoms, 45 k-points) on 16 vCPUs (AMD EPYC).", "Together these used 3.7 vCPU-hours and 6 s of an H100.", "These runs were for 6 cuts of its faces together."]}}